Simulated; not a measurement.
{"formula": "Cs3PbBi2", "space_group": "Ibam", "property": "electric field gradients and quadrupole couplings", "method": {"name": "r²SCAN+rVV10", "program": "dft", "known_error": "In our tests on 74 crystals, 83 quadrupole couplings of various elements lay typically 10% from the measured ones, and within 25% four times in five, though small ones can be far off."}, "notes": ["The gradients are for atoms at rest. Vzz is the tensor's principal value of largest size. A coupling is the size of eQVzz/h, for the isotope's tabulated quadrupole moment Q (Stone, IAEA, INDC(NDS)-0833, 2021, and for Bi arXiv:2503.19488). A site's number counts its element's sites in the structure's order. The gradients are calculated with harder PAW data than usual, which can change the gradients at elements other than Bi by about a tenth.", "Spin–orbit coupling is left out, which can move the gradients at and beside Pb and Bi. In our tests it moved some heavy elements' by next to nothing, and Bi's in Bi₂Se₃ by over half."], "caution": "Some of these results are doubtful; see the notes after them.", "values": {"sites": {"Cs1": {"Vzz_1e21_V_per_m2": -10.9, "asymmetry": 0.05, "isotope": "133Cs", "quadrupole_coupling_size_MHz": 0.906, "highest_NQR_line_MHz": 0.194}, "Cs2": {"Vzz_1e21_V_per_m2": 7.05, "asymmetry": 0.81, "isotope": "133Cs", "quadrupole_coupling_size_MHz": 0.585, "highest_NQR_line_MHz": 0.116}, "Pb": {"Vzz_1e21_V_per_m2": 3.37, "asymmetry": 0.28}, "Bi": {"Vzz_1e21_V_per_m2": -70.3, "asymmetry": 0.67, "Vzz_axis": "at 88° to its shortest bond (to Pb)", "isotope": "209Bi", "quadrupole_coupling_size_MHz": 717, "highest_NQR_line_MHz": 115}}}, "structure": {"cell": {"a": 9.061, "b": 16.926, "c": 7.852}, "sites": [["Cs", "4a", 0, 0, 0.25], ["Cs", "8j", 0.2178, 0.3298, 0], ["Pb", "4b", 0.5, 0, 0.25], ["Bi", "8j", 0.1918, 0.6051, 0]], "relaxed_in": "r²SCAN+rVV10", "starting_structure": "a calculated one from the Alexandria database"}, "ground_state": {"method": "r²SCAN+rVV10", "program": "dft", "energy_above_hull_meV_per_atom": 84, "magnetic_order": "none"}, "notes_on_the_results": {"notes": ["By Löwdin's projections, Bi's p orbital along the axis of Vzz holds 1.42 electrons, and the two across it 1.09 each on average. These counts move charge from anions to cations, so they compare only between sites with like neighbours, and to about 0.03 electron. In our tests such counts followed large changes of a gradient, but not always those of about 10%.", "At Cs1, Cs2 and Pb, a coarser mesh of k-points may change the gradient by up to a quarter, or by 0.04 × 10²¹ V/m² where it is small.", "Where the asymmetry is near 1, Vzz's sign and axis say little."]}, "run_times": {"this_property": ["r²SCAN+rVV10 single point with electric field gradients, 2 runs (12 atoms, 800 eV cutoff): 73 s (147 k-points) and 1.9 min (320 k-points) on 16 vCPUs (Intel Xeon).", "r²SCAN+rVV10 single point (12 atoms, 147 k-points): 32 s on 16 vCPUs (Intel Xeon).", "Together these used 59 vCPU-minutes."]}}